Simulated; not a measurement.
{"formula": "Cu4Ga3", "space_group": "R-3", "property": "optical response and colour of a metal", "method": {"name": "r²SCAN", "program": "dft", "known_error": "In our tests on 21 metals, its reflectance near 633 nm missed the measured one by 4 percentage points in the median, but by 19 to 28 in copper, TiN and AuAl₂, and in an earlier test by 38 in VN."}, "notes": ["The spectrum is that of independent particles, without local fields or spin–orbit coupling. The free electrons' damping isn't calculated, but taken as 0.1 eV. The transitions between bands are smeared by 0.1 eV, and their lifetimes, which would smooth peaks and dips, are left out.", "A reflectance is a flat surface's at normal incidence, and the colour is that of its mirror reflection in daylight. They and ε are means over polarisations. The film is free-standing and has that mean ε, and the sunlight is AM1.5G. The sphere is far smaller than the wavelength, and a value for a range is a mean over photon energy.", "r²SCAN puts the filled d bands of Cu too high, so any transitions from them begin too low, in a true metal by some tenths of an eV.", "The lowest plasmon is taken as the first energy at which ε₁ rises through zero with an ε₂ under 2, or under 5 if that zero is sharp. The strongest peak of energy loss can lie far higher. Over 8 eV ε₁ often grazes zero, so the plasmon can be many eV wide, and another zero could have counted. Its energy hasn't been tested against measurement."], "values": {"unscreened_plasma_energy_of_free_electrons_eV": 6.69, "least_unscreened_plasma_energy_over_polarisations_eV": 6.59, "polarisation_of_plasmon_and_onset": "none, as they are those of the mean ε", "lowest_plasmon_eV": 14.11, "interband_onset_eV": null, "reflectance_percent": {"450 nm": 74, "550 nm": 73, "633 nm": 74, "650 nm": 74}, "permittivity_at_633_nm": {"ε1": -21, "ε2": 27}, "interband_ε2": {"0.5 eV": 93, "0.75 eV": 52, "1 eV": 47, "1.25 eV": 47, "1.5 eV": 38, "2 eV": 26, "3 eV": 9.6, "5 eV": 7.5}, "plasmonic_quality_−ε1/ε2_at_633_nm": 0.76, "colour_CIELAB": {"L*": 89, "a*": 0, "b*": 0, "C*": 0}, "sunlight_absorbed_by_an_opaque_piece_percent": 24, "daylight_through_a_10_nm_film_percent": 15, "width_of_hyperbolic_range_eV": 0.0, "absorption_of_a_small_sphere_in_water_um2_per_um3": {"400 to 700 nm": 10, "700 to 1350 nm": 2.7}, "mean_interband_ε2_from_800_to_2500_nm": 50}, "structure": {"cell": {"a": 11.054, "c": 5.168}, "sites": [["Cu", "3a", 0, 0, 0], ["Cu", "3b", 0, 0, 0.5], ["Cu", "18f", 0.0528, 0.2534, 0.2013], ["Ga", "18f", 0.0494, 0.2299, 0.7066]], "relaxed_in": "r²SCAN", "starting_structure": "a calculated one from the Alexandria database"}, "ground_state": {"method": "r²SCAN", "program": "dft", "energy_above_hull_meV_per_atom": 104, "magnetic_order": "none"}, "notes_on_the_results": {"notes": ["The free electrons' plasma energy is 6.69 eV (6.6 across c and 6.9 along c). With the transitions between bands, the lowest plasmon lies at 14.11 eV, where the mean ε₁ rises through zero and ε₂, with the free electrons' part, is 0.76.", "The mean ε₂ of the transitions between bands is already over 1 at 0.3 eV, the lowest energy that is looked at, so no onset is given. A clear window, in which it stays under 1 just above the plasmon, is looked for only where the plasmon lies under 5 eV.", "The absorption of a small sphere of it in water has no strong, clear peak between 0.5 and 5 eV, but rises to 69 μm² per μm³ by 5 eV. The sphere's plasmon needs ε₁ near −3.5 and a small ε₂."]}, "run_times": {"this_property": ["r²SCAN single point with independent-particle optics (14 atoms, 320 k-points, 175 bands, k·p interpolation between the k-points): 4.1 min on 4 vCPUs (Intel Xeon)."]}}